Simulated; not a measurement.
{"formula": "Cs6H5F", "space_group": "C2/m", "property": "refractive index and optical absorption", "method": {"name": "r²SCAN+rVV10 by independent particles, moved to HSE06's gap, without excitons, local fields, phonons or spin–orbit coupling", "program": "dft", "known_error": "In our tests on 54 crystals with direct gaps over 1.2 eV, it missed the refractive index measured below the gap by 3% on average, while Abbe numbers were about a quarter too high, and absorption near the edge was often only half the measured."}, "notes": ["The onsets share the error of HSE06's gap. In our tests on 150 semiconductors to which it gave 1 to 4 eV, HSE06 missed the measured gap by 0.3 eV on average, and was up to about 1 eV too narrow in ionic ones.", "The remaining notes are on the crystal's structure and ground state.", "The gap in r²SCAN+rVV10 is typically 20 to 30% too narrow, by our tests."], "structure": {"cell": {"a": 7.616, "b": 13.192, "c": 7.61, "beta": 109.51}, "sites": [["Cs", "4i", 0.2585, 0, 0.7425], ["Cs", "8j", 0.2432, 0.3382, 0.7449], ["H", "2a", 0, 0, 0], ["H", "4g", 0, 0.3314, 0], ["H", "4h", 0, 0.1661, 0.5], ["F", "2d", 0, 0.5, 0.5]], "relaxed_in": "r²SCAN+rVV10", "starting_structure": "a calculated one from the Alexandria database"}, "values": {"refractive_index_at_long_wavelengths": 1.68, "electronic_permittivity": 2.82, "refractive_index_at_589_nm": 1.73, "birefringence_at_long_wavelengths": 0.001, "birefringence_at_589_nm": 0.001, "abbe_number": 18, "onset_of_direct_absorption_at_1_per_μm_eV": 3.53, "onset_above_band_gap_eV": 0.02, "onset_of_direct_absorption_at_10_per_μm_eV": 4.24, "direct_absorption_at_589_nm_per_μm": 0, "efficiency_of_an_ideal_solar_cell_0.5_μm_thick_by_direct_absorption_percent": 1.1}, "ground_state": {"method": "r²SCAN+rVV10", "program": "dft", "energy_above_hull_meV_per_atom": 8, "magnetic_order": "none"}, "notes_on_the_results": {"notes": ["Every transition is moved up by 0.69 eV, which makes the least direct gap 3.52 eV, as in HSE06. That is also its band gap.", "The transition across r²SCAN+rVV10's least direct gap, at Γ, is allowed: its Kane energy 2|p|²/m is 1.03 eV, as a mean over polarisations.", "The polarisations' onsets lie close together: their spread, from where one reaches 1 per μm to where all do, is 0.01 eV.", "Up to 11 eV, the mean ε₂, smoothed by 0.1 eV, has peaks of 1.7 at 5.0 eV, 2.4 at 6.3 eV, 2.5 at 7.6 eV and 1.1 at 10.3 eV."]}, "run_times": {"this_property": ["HSE06 single point with band energies (12 atoms, 3×3×3 k-mesh, bands at 3 k-points): 10 s on 16 vCPUs (AMD EPYC).", "r²SCAN+rVV10 single point with independent-particle optics (12 atoms, 60 k-points, 97 bands, k·p interpolation between the k-points): 54 s on 4 vCPUs (Intel Xeon).", "r²SCAN+rVV10 single point with independent-particle optics (12 atoms, 60 k-points, 1 k-point for the optics, 27 empty bands): 26 s on 4 vCPUs (AMD EPYC).", "Together these used 8.0 vCPU-minutes."]}}